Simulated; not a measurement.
{"material": "amorphous Ga₀.₈In₀.₂O₁.₂₉N₀.₁₄ on 4H-SiC", "family": "amorphous insulators on GaN and silicon carbide", "design": {"channel": "4H-SiC", "host": "Ga", "guest": "In", "share": 0.2, "nitrogen": 0.1}, "what": "one periodic stack of amorphous Ga₀.₈In₀.₂O₁.₂₉N₀.₁₄ and 4H-SiC(0001), with two interfaces", "formula": "Ga40In10C120H24N8O75Si120", "method": "Quenched from the melt with the learned potential PET-MAD, and partly relaxed in r²SCAN with the channel's inner planes held. The barriers use this stack's line-up, HSE06 edges for the channel, and dielectric-dependent PBE0 edges for the vibrating glass. The channel is two mirrored halves, whose backs are capped with hydrogen and face each other across a gap.", "check_against_measurements": {"summary": "Barriers for holes were compared with 18 photoemission values from three groups, mostly of simple oxides on GaN. A change of insulator within one group's values was 0.63 eV off, against 1.03 eV for predicting no change, but among the metal oxides alone it was hardly better than predicting no change. Barriers for electrons failed the same check (1.6 eV off, no better than no change), and oxynitrides, the interface's own dipole and the other properties are unchecked.", "properties": {"barrier for holes": {"bar": "missed, with an error in a change of 0.63 eV, where 0.5 was allowed and predicting no change gives 1.03", "least_change_taken_as_resolved": "0.65 eV"}}, "failed": {"barrier for electrons": "an error in a change of 1.63 eV, against a bar of 0.50 and 1.60 for predicting no change"}}, "known_limit": "Against 12 measured cases on GaN and SiC, ten of this method's conduction edges were within about 0.8 eV, as often high as low. MgO's was about 3 eV too low, and that of an oxide of Al and Ti 1.5 eV too high. So a change in the barrier for electrons between insulators was no better than predicting none.", "caveats": ["By our own rule, a cell is partly crystallised if its cations' strongest Bragg peak is over half a perfect crystal's. Glassy ones have 0.15 to 0.4 of it, and some lie between.", "The hybrid's gaps of these glasses can miss those of real films by about 2 eV either way. Silica's is 9.9 eV against a measured 8.9 (Afanas'ev and Stesmans, 2000), and MgO's barriers on GaN are 2.3 eV for holes and 0.1 for electrons, against a measured 1.2 and 2.8 (Supardan and colleagues, 2019)."], "quench_ps": 13.8, "partly_crystallised": false, "strongest_bragg_peak_of_the_cations": 0.223, "barriers_ev": {"electrons": -2.222, "holes": 2.683}, "r2scan_gap_at_one_k_point_ev": 0.813, "largest_force_left_ev_angstrom": 0.143, "structure_from_learned_potential": {"lattice_angstrom": [[9.228, 5.328, 0.0], [-9.228, 5.328, 0.0], [0.0, 0.0, 45.78]], "sites_fractional": [["Si", 0.0003, 0.497, 0.5986], ["Si", 0.166, 0.8345, 0.5985], ["Si", 0.0001, 0.9992, 0.5997], ["Si", 0.167, 0.3364, 0.5987], ["Si", 0.3361, 0.671, 0.599], ["Si", 0.3334, 0.1692, 0.5983], ["Si", 0.501, 0.5018, 0.5981], ["Si", 0.6666, 0.8337, 0.5995], ["Si", 0.4992, 0.9997, 0.5984], ["Si", 0.6618, 0.3309, 0.6001], ["Si", 0.8324, 0.6662, 0.5999], ["Si", 0.8332, 0.1671, 0.5982], ["C", 0.1672, 0.6673, 0.5853], ["C", 0.3326, 0.0013, 0.5848], ["C", 0.1656, 0.1677, 0.5854], ["C", 0.3343, 0.5032, 0.585], ["C", 0.5014, 0.8348, 0.5849], ["C", 0.4993, 0.3345, 0.5845], ["C", 0.6674, 0.6677, 0.5851], ["C", 0.8337, 0.9992, 0.5854], ["C", 0.6651, 0.1671, 0.5851], ["C", 0.8319, 0.4978, 0.5862], ["C", 0.9993, 0.8329, 0.585], ["C", 0.0009, 0.3335, 0.5844], ["Si", 0.1668, 0.6668, 0.5439], ["Si", 0.3331, 0.0003, 0.5437], ["Si", 0.1662, 0.1666, 0.544], ["Si", 0.3335, 0.5008, 0.5438], ["Si", 0.5004, 0.8335, 0.5438], ["Si", 0.5001, 0.3335, 0.5437], ["Si", 0.667, 0.667, 0.544], ["Si", 0.8333, 0.9994, 0.5441], ["Si", 0.6662, 0.167, 0.5439], ["Si", 0.8327, 0.4994, 0.5444], ["Si", 0.9996, 0.8331, 0.544], ["Si", 0.0003, 0.3335, 0.5435], ["C", 0.1667, 0.5, 0.53], ["C", 0.3333, 0.8333, 0.53], ["C", 0.1667, 1.0, 0.53], ["C", 0.3333, 0.3333, 0.53], ["C", 0.5, 0.6667, 0.53], ["C", 0.5, 0.1667, 0.53], ["C", 0.6667, 0.5, 0.53], ["C", 0.8333, 0.8333, 0.53], ["C", 0.6667, 1.0, 0.53], ["C", 0.8333, 0.3333, 0.53], ["C", 0.0, 0.6667, 0.53], ["C", 0.0, 0.1667, 0.53], ["Si", 0.1667, 0.5, 0.4886], ["Si", 0.3333, 0.8333, 0.4886], ["Si", 0.1667, 1.0, 0.4886], ["Si", 0.3333, 0.3333, 0.4886], ["Si", 0.5, 0.6667, 0.4886], ["Si", 0.5, 0.1667, 0.4886], ["Si", 0.6667, 0.5, 0.4886], ["Si", 0.8333, 0.8333, 0.4886], ["Si", 0.6667, 1.0, 0.4886], ["Si", 0.8333, 0.3333, 0.4886], ["Si", 0.0, 0.6667, 0.4886], ["Si", 0.0, 0.1667, 0.4886], ["C", 0.1667, 0.6667, 0.4748], ["C", 0.3333, 0.0, 0.4748], ["C", 0.1667, 0.1667, 0.4748], ["C", 0.3333, 0.5, 0.4748], ["C", 0.5, 0.8333, 0.4748], ["C", 0.5, 0.3333, 0.4748], ["C", 0.6667, 0.6667, 0.4748], ["C", 0.8333, 0.0, 0.4748], ["C", 0.6667, 0.1667, 0.4748], ["C", 0.8333, 0.5, 0.4748], ["C", 0.0, 0.8333, 0.4748], ["C", 0.0, 0.3333, 0.4748], ["Si", 0.1667, 0.6667, 0.4336], ["Si", 0.3333, 0.0, 0.4336], ["Si", 0.1667, 0.1667, 0.4336], ["Si", 0.3333, 0.5, 0.4336], ["Si", 0.5, 0.8333, 0.4336], ["Si", 0.5, 0.3333, 0.4336], ["Si", 0.6667, 0.6667, 0.4336], ["Si", 0.8333, 0.0, 0.4336], ["Si", 0.6667, 0.1667, 0.4336], ["Si", 0.8333, 0.5, 0.4336], ["Si", 0.0, 0.8333, 0.4336], ["Si", 0.0, 0.3333, 0.4336], ["C", 1.0, 0.5, 0.42], ["C", 0.1667, 0.8333, 0.42], ["C", 0.0, 0.0, 0.42], ["C", 0.1667, 0.3333, 0.42], ["C", 0.3333, 0.6667, 0.42], ["C", 0.3333, 0.1667, 0.42], ["C", 0.5, 0.5, 0.42], ["C", 0.6667, 0.8333, 0.42], ["C", 0.5, 1.0, 0.42], ["C", 0.6667, 0.3333, 0.42], ["C", 0.8333, 0.6667, 0.42], ["C", 0.8333, 0.1667, 0.42], ["Si", 1.0, 0.5, 0.3786], ["Si", 0.1667, 0.8333, 0.3786], ["Si", 0.0, 0.0, 0.3786], ["Si", 0.1667, 0.3333, 0.3786], ["Si", 0.3333, 0.6667, 0.3786], ["Si", 0.3333, 0.1667, 0.3786], ["Si", 0.5, 0.5, 0.3786], ["Si", 0.6667, 0.8333, 0.3786], ["Si", 0.5, 1.0, 0.3786], ["Si", 0.6667, 0.3333, 0.3786], ["Si", 0.8333, 0.6667, 0.3786], ["Si", 0.8333, 0.1667, 0.3786], ["C", 0.1667, 0.6667, 0.3648], ["C", 0.3333, 0.0, 0.3648], ["C", 0.1667, 0.1667, 0.3648], ["C", 0.3333, 0.5, 0.3648], ["C", 0.5, 0.8333, 0.3648], ["C", 0.5, 0.3333, 0.3648], ["C", 0.6667, 0.6667, 0.3648], ["C", 0.8333, 0.0, 0.3648], ["C", 0.6667, 0.1667, 0.3648], ["C", 0.8333, 0.5, 0.3648], ["C", 0.0, 0.8333, 0.3648], ["C", 0.0, 0.3333, 0.3648], ["H", 0.1667, 0.6667, 0.3415], ["H", 0.3333, 0.0, 0.3415], ["H", 0.1667, 0.1667, 0.3415], ["H", 0.3333, 0.5, 0.3415], ["H", 0.5, 0.8333, 0.3415], ["H", 0.5, 0.3333, 0.3415], ["H", 0.6667, 0.6667, 0.3415], ["H", 0.8333, 0.0, 0.3415], ["H", 0.6667, 0.1667, 0.3415], ["H", 0.8333, 0.5, 0.3415], ["H", 0.0, 0.8333, 0.3415], ["H", 0.0, 0.3333, 0.3415], ["Si", 0.0043, 0.5037, 0.9988], ["Si", 0.167, 0.8379, 0.0002], ["Si", 0.0018, 0.0035, 0.999], ["Si", 0.1694, 0.3379, 0.9975], ["Si", 0.3366, 0.6736, 0.0015], ["Si", 0.3337, 0.1753, 0.9981], ["Si", 0.5002, 0.5079, 0.9982], ["Si", 0.6685, 0.8386, 0.0009], ["Si", 0.5011, 0.0043, 0.0004], ["Si", 0.6689, 0.3393, 0.9999], ["Si", 0.8361, 0.6703, 0.9986], ["Si", 0.8345, 0.1683, 1.0], ["C", 0.1689, 0.672, 0.0137], ["C", 0.3339, 0.0062, 0.0126], ["C", 0.1675, 0.171, 0.0128], ["C", 0.3342, 0.5045, 0.0133], ["C", 0.5022, 0.8386, 0.0147], ["C", 0.5007, 0.3402, 0.0126], ["C", 0.668, 0.6698, 0.0127], ["C", 0.8354, 0.0027, 0.0138], ["C", 0.6678, 0.1705, 0.0139], ["C", 0.8364, 0.5042, 0.0132], ["C", 0.0012, 0.8366, 0.0137], ["C", 0.0021, 0.3354, 0.0128], ["Si", 0.1666, 0.6673, 0.0549], ["Si", 0.3333, 0.0014, 0.0545], ["Si", 0.1668, 0.1675, 0.0542], ["Si", 0.3333, 0.5002, 0.0546], ["Si", 0.5005, 0.8343, 0.0554], ["Si", 0.4999, 0.3348, 0.0543], ["Si", 0.6667, 0.6666, 0.0544], ["Si", 0.834, 0.0006, 0.0549], ["Si", 0.667, 0.1675, 0.0549], ["Si", 0.834, 0.5007, 0.0544], ["Si", 0.0001, 0.8337, 0.0547], ["Si", 0.0005, 0.3335, 0.0543], ["C", 0.1667, 0.5, 0.0686], ["C", 0.3333, 0.8333, 0.0686], ["C", 0.1667, 1.0, 0.0686], ["C", 0.3333, 0.3333, 0.0686], ["C", 0.5, 0.6667, 0.0686], ["C", 0.5, 0.1667, 0.0686], ["C", 0.6667, 0.5, 0.0686], ["C", 0.8333, 0.8333, 0.0686], ["C", 0.6667, 1.0, 0.0686], ["C", 0.8333, 0.3333, 0.0686], ["C", 0.0, 0.6667, 0.0686], ["C", 0.0, 0.1667, 0.0686], ["Si", 0.1667, 0.5, 0.11], ["Si", 0.3333, 0.8333, 0.11], ["Si", 0.1667, 1.0, 0.11], ["Si", 0.3333, 0.3333, 0.11], ["Si", 0.5, 0.6667, 0.11], ["Si", 0.5, 0.1667, 0.11], ["Si", 0.6667, 0.5, 0.11], ["Si", 0.8333, 0.8333, 0.11], ["Si", 0.6667, 1.0, 0.11], ["Si", 0.8333, 0.3333, 0.11], ["Si", 0.0, 0.6667, 0.11], ["Si", 0.0, 0.1667, 0.11], ["C", 0.1667, 0.6667, 0.1238], ["C", 0.3333, 0.0, 0.1238], ["C", 0.1667, 0.1667, 0.1238], ["C", 0.3333, 0.5, 0.1238], ["C", 0.5, 0.8333, 0.1238], ["C", 0.5, 0.3333, 0.1238], ["C", 0.6667, 0.6667, 0.1238], ["C", 0.8333, 0.0, 0.1238], ["C", 0.6667, 0.1667, 0.1238], ["C", 0.8333, 0.5, 0.1238], ["C", 0.0, 0.8333, 0.1238], ["C", 0.0, 0.3333, 0.1238], ["Si", 0.1667, 0.6667, 0.165], ["Si", 0.3333, 0.0, 0.165], ["Si", 0.1667, 0.1667, 0.165], ["Si", 0.3333, 0.5, 0.165], ["Si", 0.5, 0.8333, 0.165], ["Si", 0.5, 0.3333, 0.165], ["Si", 0.6667, 0.6667, 0.165], ["Si", 0.8333, 0.0, 0.165], ["Si", 0.6667, 0.1667, 0.165], ["Si", 0.8333, 0.5, 0.165], ["Si", 0.0, 0.8333, 0.165], ["Si", 0.0, 0.3333, 0.165], ["C", 1.0, 0.5, 0.1786], ["C", 0.1667, 0.8333, 0.1786], ["C", 0.0, 0.0, 0.1786], ["C", 0.1667, 0.3333, 0.1786], ["C", 0.3333, 0.6667, 0.1786], ["C", 0.3333, 0.1667, 0.1786], ["C", 0.5, 0.5, 0.1786], ["C", 0.6667, 0.8333, 0.1786], ["C", 0.5, 1.0, 0.1786], ["C", 0.6667, 0.3333, 0.1786], ["C", 0.8333, 0.6667, 0.1786], ["C", 0.8333, 0.1667, 0.1786], ["Si", 1.0, 0.5, 0.22], ["Si", 0.1667, 0.8333, 0.22], ["Si", 0.0, 0.0, 0.22], ["Si", 0.1667, 0.3333, 0.22], ["Si", 0.3333, 0.6667, 0.22], ["Si", 0.3333, 0.1667, 0.22], ["Si", 0.5, 0.5, 0.22], ["Si", 0.6667, 0.8333, 0.22], ["Si", 0.5, 1.0, 0.22], ["Si", 0.6667, 0.3333, 0.22], ["Si", 0.8333, 0.6667, 0.22], ["Si", 0.8333, 0.1667, 0.22], ["C", 0.1667, 0.6667, 0.2338], ["C", 0.3333, 0.0, 0.2338], ["C", 0.1667, 0.1667, 0.2338], ["C", 0.3333, 0.5, 0.2338], ["C", 0.5, 0.8333, 0.2338], ["C", 0.5, 0.3333, 0.2338], ["C", 0.6667, 0.6667, 0.2338], ["C", 0.8333, 0.0, 0.2338], ["C", 0.6667, 0.1667, 0.2338], ["C", 0.8333, 0.5, 0.2338], ["C", 0.0, 0.8333, 0.2338], ["C", 0.0, 0.3333, 0.2338], ["H", 0.1667, 0.6667, 0.2571], ["H", 0.3333, 0.0, 0.2571], ["H", 0.1667, 0.1667, 0.2571], ["H", 0.3333, 0.5, 0.2571], ["H", 0.5, 0.8333, 0.2571], ["H", 0.5, 0.3333, 0.2571], ["H", 0.6667, 0.6667, 0.2571], ["H", 0.8333, 0.0, 0.2571], ["H", 0.6667, 0.1667, 0.2571], ["H", 0.8333, 0.5, 0.2571], ["H", 0.0, 0.8333, 0.2571], ["H", 0.0, 0.3333, 0.2571], ["O", 0.5778, 0.8545, 0.9148], ["O", 0.3505, 0.2337, 0.8434], ["O", 0.4153, 0.9488, 0.7532], ["N", 0.0271, 0.085, 0.7405], ["O", 0.9248, 0.7319, 0.8002], ["O", 0.2041, 0.1823, 0.6804], ["Ga", 0.4458, 0.3924, 0.7207], ["N", 0.0211, 0.5094, 0.9621], ["O", 0.8668, 0.5241, 0.9077], ["N", 0.832, 0.6654, 0.6373], ["Ga", 0.9361, 0.8839, 0.8769], ["O", 0.2154, 0.2742, 0.8997], ["O", 0.0919, 0.9358, 0.849], ["O", 0.3341, 0.1761, 0.6344], ["Ga", 0.7041, 0.3091, 0.8207], ["Ga", 0.6715, 0.5269, 0.6639], ["Ga", 0.8792, 0.552, 0.7853], ["O", 0.1011, 0.7942, 0.7469], ["Ga", 0.6626, 0.0122, 0.9427], ["O", 0.3456, 0.6863, 0.6353], ["O", 0.4877, 0.547, 0.7464], ["O", 0.7878, 0.8448, 0.8435], ["Ga", 0.1325, 0.215, 0.7708], ["O", 0.1661, 0.8354, 0.6346], ["N", 0.6689, 0.1635, 0.919], ["Ga", 0.1176, 0.467, 0.8196], ["O", 0.2847, 0.8704, 0.8542], ["Ga", 0.7251, 0.1908, 0.8812], ["O", 0.3185, 0.2542, 0.7858], ["O", 0.2542, 0.3469, 0.7328], ["O", 0.2345, 0.735, 0.9087], ["O", 0.4911, 0.5261, 0.9616], ["Ga", 0.4973, 0.6862, 0.6639], ["O", 0.8433, 0.6811, 0.963], ["O", 0.8385, 0.0075, 0.6846], ["O", 0.9317, 0.0585, 0.8767], ["O", 0.5296, 0.2908, 0.7367], ["In", 0.0137, 0.9062, 0.7682], ["O", 0.6838, 0.4558, 0.801], ["O", 0.6201, 0.6707, 0.7998], ["O", 0.4826, 0.8634, 0.8071], ["Ga", 0.4988, 0.6965, 0.9421], ["Ga", 0.6096, 0.0022, 0.7798], ["In", 0.8793, 0.0683, 0.8306], ["O", 0.9391, 0.3211, 0.8928], ["Ga", 0.9938, 0.8384, 0.9459], ["O", 0.1776, 0.3508, 0.6344], ["O", 0.6597, 0.6888, 0.6811], ["Ga", 0.9725, 0.627, 0.6573], ["Ga", 0.149, 0.4824, 0.6643], ["O", 0.7573, 0.7466, 0.8959], ["O", 0.5016, 0.0033, 0.9645], ["O", 0.3586, 0.0782, 0.8992], ["O", 0.4884, 0.9936, 0.6341], ["Ga", 0.7673, 0.669, 0.8284], ["Ga", 0.0581, 0.2559, 0.8799], ["O", 0.0132, 0.3118, 0.6876], ["O", 0.4865, 0.3641, 0.9108], ["O", 0.6647, 0.1718, 0.6835], ["O", 0.0029, 0.991, 0.6356], ["In", 0.6841, 0.5177, 0.8909], ["Ga", 0.1003, 0.7721, 0.8315], ["Ga", 0.2977, 0.5088, 0.7588], ["Ga", 0.3144, 0.828, 0.6617], ["Ga", 0.8332, 0.8439, 0.6608], ["Ga", 0.9311, 0.4878, 0.8722], ["O", 0.3355, 0.0056, 0.677], ["O", 0.8378, 0.1741, 0.6326], ["Ga", 0.8952, 0.3011, 0.7699], ["O", 0.579, 0.1536, 0.797], ["O", 0.0023, 0.9948, 0.9635], ["O", 0.0451, 0.0693, 0.8013], ["O", 0.0508, 0.8688, 0.907], ["O", 0.2924, 0.6702, 0.7478], ["Ga", 0.4491, 0.8233, 0.727], ["O", 0.3403, 0.1923, 0.9622], ["O", 0.8269, 0.1579, 0.9643], ["N", 0.4618, 0.7294, 0.8592], ["O", 0.0076, 0.4939, 0.6346], ["O", 0.1474, 0.6675, 0.8034], ["Ga", 0.2392, 0.7894, 0.7708], ["Ga", 0.0994, 0.2142, 0.7071], ["Ga", 0.3507, 0.2334, 0.8838], ["O", 0.6642, 0.828, 0.6354], ["O", 0.9054, 0.405, 0.8058], ["O", 0.1314, 0.5497, 0.8588], ["Ga", 0.2978, 0.6315, 0.8845], ["O", 0.8865, 0.4712, 0.7511], ["Ga", 0.6451, 0.7115, 0.7595], ["O", 0.2319, 0.9655, 0.7938], ["O", 0.9266, 0.6488, 0.8519], ["O", 0.5993, 0.5405, 0.85], ["O", 0.8216, 0.7588, 0.7447], ["Ga", 0.1743, 0.6704, 0.9467], ["O", 0.1593, 0.8302, 0.9631], ["O", 0.6389, 0.3218, 0.6358], ["O", 0.6644, 0.0246, 0.8574], ["O", 0.9997, 0.8521, 0.6827], ["O", 0.4984, 0.5008, 0.6341], ["N", 0.8214, 0.5193, 0.688], ["In", 0.4176, 0.1375, 0.7683], ["In", 0.4967, 0.1802, 0.9375], ["Ga", 0.327, 0.3818, 0.9355], ["O", 0.0983, 0.3711, 0.7759], ["Ga", 0.8294, 0.1669, 0.6709], ["O", 0.3257, 0.522, 0.8042], ["Ga", 0.1637, 0.0042, 0.6628], ["O", 0.785, 0.1924, 0.7387], ["N", 0.616, 0.8695, 0.7503], ["Ga", 0.4793, 0.6941, 0.8193], ["In", 0.8512, 0.3571, 0.9376], ["O", 0.3435, 0.6912, 0.9651], ["O", 0.1835, 0.3422, 0.9622], ["In", 0.94, 0.6915, 0.7164], ["O", 0.3296, 0.5066, 0.6778], ["Ga", 0.2047, 0.0822, 0.8222], ["Ga", 0.4692, 0.909, 0.8465], ["In", 0.4696, 0.4187, 0.8145], ["Ga", 0.2239, 0.8911, 0.8921], ["O", 0.0643, 0.2861, 0.8386], ["Ga", 0.5127, 0.1496, 0.6583], ["O", 0.1446, 0.6558, 0.6774], ["O", 0.656, 0.844, 0.965], ["In", 0.7304, 0.3344, 0.7159], ["O", 0.4971, 0.3757, 0.6828], ["N", 0.7301, 0.3419, 0.8598], ["O", 0.4528, 0.8128, 0.6873], ["O", 0.6702, 0.3422, 0.9644], ["Ga", 0.6455, 0.8193, 0.8793], ["O", 0.806, 0.1128, 0.7921], ["Ga", 0.3349, 0.3463, 0.6573], ["In", 0.8087, 0.0042, 0.7292], ["O", 0.3633, 0.5585, 0.9147]]}, "structure_after_r2scan": {"lattice_angstrom": [[9.228, 5.328, 0.0], [-9.228, 5.328, 0.0], [0.0, 0.0, 45.78]], "sites_fractional": [["Si", 0.9997, 0.4947, 0.5984], ["Si", 0.1652, 0.8326, 0.5984], ["Si", 0.9992, 0.9972, 0.5994], ["Si", 0.1659, 0.334, 0.5985], ["Si", 0.3354, 0.6687, 0.5989], ["Si", 0.3325, 0.1669, 0.5981], ["Si", 0.4997, 0.4998, 0.598], ["Si", 0.6661, 0.8318, 0.5995], ["Si", 0.4984, 0.9976, 0.5985], ["Si", 0.6613, 0.3294, 0.6], ["Si", 0.8321, 0.6636, 0.5998], ["Si", 0.8324, 0.1652, 0.5982], ["C", 0.1665, 0.6655, 0.5856], ["C", 0.3321, 0.9994, 0.585], ["C", 0.165, 0.1659, 0.5856], ["C", 0.3333, 0.5011, 0.5851], ["C", 0.5008, 0.833, 0.5851], ["C", 0.4987, 0.3329, 0.5848], ["C", 0.6668, 0.6657, 0.5853], ["C", 0.8329, 0.9977, 0.5856], ["C", 0.6645, 0.1654, 0.5854], ["C", 0.8315, 0.496, 0.5863], ["C", 0.9986, 0.8309, 0.5851], ["C", 0.9999, 0.3313, 0.5845], ["Si", 0.1667, 0.6665, 0.5439], ["Si", 0.333, 1.0, 0.5437], ["Si", 0.166, 0.1663, 0.5439], ["Si", 0.3334, 0.5005, 0.5437], ["Si", 0.5004, 0.8333, 0.5438], ["Si", 0.4999, 0.3332, 0.5436], ["Si", 0.6669, 0.6666, 0.5439], ["Si", 0.8332, 0.9991, 0.544], ["Si", 0.666, 0.1667, 0.5439], ["Si", 0.8326, 0.4989, 0.5442], ["Si", 0.9994, 0.8327, 0.5439], ["Si", 0.0001, 0.333, 0.5435], ["C", 0.1667, 0.5, 0.53], ["C", 0.3333, 0.8333, 0.53], ["C", 0.1667, 1.0, 0.53], ["C", 0.3333, 0.3333, 0.53], ["C", 0.5, 0.6667, 0.53], ["C", 0.5, 0.1667, 0.53], ["C", 0.6667, 0.5, 0.53], ["C", 0.8333, 0.8333, 0.53], ["C", 0.6667, 1.0, 0.53], ["C", 0.8333, 0.3333, 0.53], ["C", 0.0, 0.6667, 0.53], ["C", 0.0, 0.1667, 0.53], ["Si", 0.1667, 0.5, 0.4886], ["Si", 0.3333, 0.8333, 0.4886], ["Si", 0.1667, 1.0, 0.4886], ["Si", 0.3333, 0.3333, 0.4886], ["Si", 0.5, 0.6667, 0.4886], ["Si", 0.5, 0.1667, 0.4886], ["Si", 0.6667, 0.5, 0.4886], ["Si", 0.8333, 0.8333, 0.4886], ["Si", 0.6667, 1.0, 0.4886], ["Si", 0.8333, 0.3333, 0.4886], ["Si", 0.0, 0.6667, 0.4886], ["Si", 0.0, 0.1667, 0.4886], ["C", 0.1667, 0.6667, 0.4748], ["C", 0.3333, 0.0, 0.4748], ["C", 0.1667, 0.1667, 0.4748], ["C", 0.3333, 0.5, 0.4748], ["C", 0.5, 0.8333, 0.4748], ["C", 0.5, 0.3333, 0.4748], ["C", 0.6667, 0.6667, 0.4748], ["C", 0.8333, 0.0, 0.4748], ["C", 0.6667, 0.1667, 0.4748], ["C", 0.8333, 0.5, 0.4748], ["C", 0.0, 0.8333, 0.4748], ["C", 0.0, 0.3333, 0.4748], ["Si", 0.1667, 0.6667, 0.4336], ["Si", 0.3333, 0.0, 0.4336], ["Si", 0.1667, 0.1667, 0.4336], ["Si", 0.3333, 0.5, 0.4336], ["Si", 0.5, 0.8333, 0.4336], ["Si", 0.5, 0.3333, 0.4336], ["Si", 0.6667, 0.6667, 0.4336], ["Si", 0.8333, 0.0, 0.4336], ["Si", 0.6667, 0.1667, 0.4336], ["Si", 0.8333, 0.5, 0.4336], ["Si", 0.0, 0.8333, 0.4336], ["Si", 0.0, 0.3333, 0.4336], ["C", 1.0, 0.5, 0.42], ["C", 0.1667, 0.8333, 0.42], ["C", 0.0, 0.0, 0.42], ["C", 0.1667, 0.3333, 0.42], ["C", 0.3333, 0.6667, 0.42], ["C", 0.3333, 0.1667, 0.42], ["C", 0.5, 0.5, 0.42], ["C", 0.6667, 0.8333, 0.42], ["C", 0.5, 1.0, 0.42], ["C", 0.6667, 0.3333, 0.42], ["C", 0.8333, 0.6667, 0.42], ["C", 0.8333, 0.1667, 0.42], ["Si", 1.0, 0.5, 0.3786], ["Si", 0.1667, 0.8333, 0.3786], ["Si", 0.0, 0.0, 0.3786], ["Si", 0.1667, 0.3333, 0.3786], ["Si", 0.3333, 0.6667, 0.3786], ["Si", 0.3333, 0.1667, 0.3786], ["Si", 0.5, 0.5, 0.3786], ["Si", 0.6667, 0.8333, 0.3786], ["Si", 0.5, 1.0, 0.3786], ["Si", 0.6667, 0.3333, 0.3786], ["Si", 0.8333, 0.6667, 0.3786], ["Si", 0.8333, 0.1667, 0.3786], ["C", 0.1667, 0.6667, 0.3648], ["C", 0.3333, 0.0, 0.3648], ["C", 0.1667, 0.1667, 0.3648], ["C", 0.3333, 0.5, 0.3648], ["C", 0.5, 0.8333, 0.3648], ["C", 0.5, 0.3333, 0.3648], ["C", 0.6667, 0.6667, 0.3648], ["C", 0.8333, 0.0, 0.3648], ["C", 0.6667, 0.1667, 0.3648], ["C", 0.8333, 0.5, 0.3648], ["C", 0.0, 0.8333, 0.3648], ["C", 0.0, 0.3333, 0.3648], ["H", 0.1667, 0.6667, 0.3415], ["H", 0.3333, 0.0, 0.3415], ["H", 0.1667, 0.1667, 0.3415], ["H", 0.3333, 0.5, 0.3415], ["H", 0.5, 0.8333, 0.3415], ["H", 0.5, 0.3333, 0.3415], ["H", 0.6667, 0.6667, 0.3415], ["H", 0.8333, 0.0, 0.3415], ["H", 0.6667, 0.1667, 0.3415], ["H", 0.8333, 0.5, 0.3415], ["H", 0.0, 0.8333, 0.3415], ["H", 0.0, 0.3333, 0.3415], ["Si", 0.0017, 0.499, 0.9992], ["Si", 0.1664, 0.8339, 0.0003], ["Si", 0.0011, 0.9998, 0.999], ["Si", 0.1673, 0.3338, 0.9981], ["Si", 0.3356, 0.6694, 0.0017], ["Si", 0.3326, 0.1723, 0.9984], ["Si", 0.4993, 0.5034, 0.9989], ["Si", 0.667, 0.8344, 0.0012], ["Si", 0.5001, 0.0001, 0.0008], ["Si", 0.6676, 0.3349, 0.9999], ["Si", 0.8344, 0.6667, 0.9989], ["Si", 0.8328, 0.1636, 0.0003], ["C", 0.1679, 0.6682, 0.0136], ["C", 0.333, 0.0033, 0.0123], ["C", 0.1664, 0.1676, 0.0129], ["C", 0.3331, 0.501, 0.0134], ["C", 0.5009, 0.8348, 0.0148], ["C", 0.5, 0.3364, 0.0126], ["C", 0.6669, 0.6666, 0.0129], ["C", 0.8346, 0.9989, 0.0137], ["C", 0.6667, 0.1671, 0.0139], ["C", 0.8346, 0.5007, 0.0132], ["C", 0.0006, 0.8334, 0.0136], ["C", 0.0, 0.3316, 0.013], ["Si", 0.1664, 0.6667, 0.055], ["Si", 0.3329, 0.0009, 0.0545], ["Si", 0.1665, 0.1667, 0.0544], ["Si", 0.3331, 0.4997, 0.0548], ["Si", 0.5002, 0.8337, 0.0555], ["Si", 0.4998, 0.3341, 0.0544], ["Si", 0.6666, 0.6661, 0.0546], ["Si", 0.8339, 0.9998, 0.0549], ["Si", 0.6669, 0.1669, 0.055], ["Si", 0.8336, 0.5, 0.0545], ["Si", 0.0, 0.8332, 0.0548], ["Si", 1.0, 0.3327, 0.0545], ["C", 0.1667, 0.5, 0.0686], ["C", 0.3333, 0.8333, 0.0686], ["C", 0.1667, 1.0, 0.0686], ["C", 0.3333, 0.3333, 0.0686], ["C", 0.5, 0.6667, 0.0686], ["C", 0.5, 0.1667, 0.0686], ["C", 0.6667, 0.5, 0.0686], ["C", 0.8333, 0.8333, 0.0686], ["C", 0.6667, 1.0, 0.0686], ["C", 0.8333, 0.3333, 0.0686], ["C", 0.0, 0.6667, 0.0686], ["C", 0.0, 0.1667, 0.0686], ["Si", 0.1667, 0.5, 0.11], ["Si", 0.3333, 0.8333, 0.11], ["Si", 0.1667, 1.0, 0.11], ["Si", 0.3333, 0.3333, 0.11], ["Si", 0.5, 0.6667, 0.11], ["Si", 0.5, 0.1667, 0.11], ["Si", 0.6667, 0.5, 0.11], ["Si", 0.8333, 0.8333, 0.11], ["Si", 0.6667, 1.0, 0.11], ["Si", 0.8333, 0.3333, 0.11], ["Si", 0.0, 0.6667, 0.11], ["Si", 0.0, 0.1667, 0.11], ["C", 0.1667, 0.6667, 0.1238], ["C", 0.3333, 0.0, 0.1238], ["C", 0.1667, 0.1667, 0.1238], ["C", 0.3333, 0.5, 0.1238], ["C", 0.5, 0.8333, 0.1238], ["C", 0.5, 0.3333, 0.1238], ["C", 0.6667, 0.6667, 0.1238], ["C", 0.8333, 0.0, 0.1238], ["C", 0.6667, 0.1667, 0.1238], ["C", 0.8333, 0.5, 0.1238], ["C", 0.0, 0.8333, 0.1238], ["C", 0.0, 0.3333, 0.1238], ["Si", 0.1667, 0.6667, 0.165], ["Si", 0.3333, 0.0, 0.165], ["Si", 0.1667, 0.1667, 0.165], ["Si", 0.3333, 0.5, 0.165], ["Si", 0.5, 0.8333, 0.165], ["Si", 0.5, 0.3333, 0.165], ["Si", 0.6667, 0.6667, 0.165], ["Si", 0.8333, 0.0, 0.165], ["Si", 0.6667, 0.1667, 0.165], ["Si", 0.8333, 0.5, 0.165], ["Si", 0.0, 0.8333, 0.165], ["Si", 0.0, 0.3333, 0.165], ["C", 1.0, 0.5, 0.1786], ["C", 0.1667, 0.8333, 0.1786], ["C", 0.0, 0.0, 0.1786], ["C", 0.1667, 0.3333, 0.1786], ["C", 0.3333, 0.6667, 0.1786], ["C", 0.3333, 0.1667, 0.1786], ["C", 0.5, 0.5, 0.1786], ["C", 0.6667, 0.8333, 0.1786], ["C", 0.5, 1.0, 0.1786], ["C", 0.6667, 0.3333, 0.1786], ["C", 0.8333, 0.6667, 0.1786], ["C", 0.8333, 0.1667, 0.1786], ["Si", 1.0, 0.5, 0.22], ["Si", 0.1667, 0.8333, 0.22], ["Si", 0.0, 0.0, 0.22], ["Si", 0.1667, 0.3333, 0.22], ["Si", 0.3333, 0.6667, 0.22], ["Si", 0.3333, 0.1667, 0.22], ["Si", 0.5, 0.5, 0.22], ["Si", 0.6667, 0.8333, 0.22], ["Si", 0.5, 1.0, 0.22], ["Si", 0.6667, 0.3333, 0.22], ["Si", 0.8333, 0.6667, 0.22], ["Si", 0.8333, 0.1667, 0.22], ["C", 0.1667, 0.6667, 0.2338], ["C", 0.3333, 0.0, 0.2338], ["C", 0.1667, 0.1667, 0.2338], ["C", 0.3333, 0.5, 0.2338], ["C", 0.5, 0.8333, 0.2338], ["C", 0.5, 0.3333, 0.2338], ["C", 0.6667, 0.6667, 0.2338], ["C", 0.8333, 0.0, 0.2338], ["C", 0.6667, 0.1667, 0.2338], ["C", 0.8333, 0.5, 0.2338], ["C", 0.0, 0.8333, 0.2338], ["C", 0.0, 0.3333, 0.2338], ["H", 0.1667, 0.6667, 0.2571], ["H", 0.3333, 0.0, 0.2571], ["H", 0.1667, 0.1667, 0.2571], ["H", 0.3333, 0.5, 0.2571], ["H", 0.5, 0.8333, 0.2571], ["H", 0.5, 0.3333, 0.2571], ["H", 0.6667, 0.6667, 0.2571], ["H", 0.8333, 0.0, 0.2571], ["H", 0.6667, 0.1667, 0.2571], ["H", 0.8333, 0.5, 0.2571], ["H", 0.0, 0.8333, 0.2571], ["H", 0.0, 0.3333, 0.2571], ["O", 0.5759, 0.8355, 0.9144], ["O", 0.345, 0.2156, 0.844], ["O", 0.4072, 0.9365, 0.7528], ["N", 0.0162, 0.0689, 0.74], ["O", 0.9175, 0.7205, 0.8005], ["O", 0.2009, 0.1744, 0.6805], ["Ga", 0.435, 0.3791, 0.7198], ["N", 0.0168, 0.5013, 0.9622], ["O", 0.8676, 0.5068, 0.9075], ["N", 0.8314, 0.6598, 0.6378], ["Ga", 0.9273, 0.857, 0.8771], ["O", 0.2076, 0.2482, 0.9016], ["O", 0.0858, 0.9229, 0.8488], ["O", 0.3328, 0.1718, 0.6346], ["Ga", 0.7032, 0.2976, 0.8213], ["Ga", 0.6684, 0.5156, 0.663], ["Ga", 0.9095, 0.5487, 0.7877], ["O", 0.0867, 0.7776, 0.7472], ["Ga", 0.6585, 0.9976, 0.9431], ["O", 0.3445, 0.6811, 0.6355], ["O", 0.4735, 0.5318, 0.746], ["O", 0.7785, 0.8191, 0.8437], ["Ga", 0.1285, 0.1986, 0.7695], ["O", 0.1645, 0.8325, 0.6348], ["N", 0.6643, 0.1476, 0.9193], ["Ga", 0.1092, 0.4276, 0.8214], ["O", 0.2768, 0.8512, 0.8544], ["Ga", 0.7191, 0.1739, 0.8816], ["O", 0.3139, 0.2398, 0.7863], ["O", 0.2418, 0.3283, 0.7329], ["O", 0.2273, 0.7142, 0.9085], ["O", 0.4893, 0.5154, 0.962], ["Ga", 0.4958, 0.6771, 0.6631], ["O", 0.8409, 0.6758, 0.9633], ["O", 0.8429, 0.008, 0.6848], ["O", 0.9169, 0.0282, 0.8782], ["O", 0.5259, 0.2857, 0.737], ["In", 0.0006, 0.8909, 0.7683], ["O", 0.6916, 0.4518, 0.8038], ["O", 0.6038, 0.648, 0.7998], ["O", 0.471, 0.8464, 0.8073], ["Ga", 0.4946, 0.6809, 0.9426], ["Ga", 0.6015, 0.9866, 0.7803], ["In", 0.8693, 0.0425, 0.8315], ["O", 0.9332, 0.2988, 0.8927], ["Ga", 0.9936, 0.8315, 0.9466], ["O", 0.1757, 0.3465, 0.6346], ["O", 0.6584, 0.6806, 0.681], ["Ga", 0.9712, 0.6192, 0.6571], ["Ga", 0.1476, 0.4764, 0.6639], ["O", 0.7501, 0.717, 0.8959], ["O", 0.4993, 0.9948, 0.9647], ["O", 0.3538, 0.058, 0.8999], ["O", 0.4872, 0.9906, 0.6344], ["Ga", 0.7567, 0.6422, 0.8275], ["Ga", 0.0467, 0.2232, 0.8825], ["O", 0.0085, 0.3067, 0.6878], ["O", 0.483, 0.3442, 0.9106], ["O", 0.6614, 0.1676, 0.6838], ["O", 0.0012, 0.9861, 0.6355], ["In", 0.6806, 0.4906, 0.8904], ["Ga", 0.0949, 0.7622, 0.8317], ["Ga", 0.2827, 0.4912, 0.7582], ["Ga", 0.3147, 0.8235, 0.6612], ["Ga", 0.8316, 0.8354, 0.6595], ["Ga", 0.9312, 0.4696, 0.8724], ["O", 0.3332, 0.9993, 0.6773], ["O", 0.836, 0.1709, 0.6328], ["Ga", 0.8843, 0.278, 0.7712], ["O", 0.5789, 0.1464, 0.7963], ["O", 0.0037, 0.9898, 0.9634], ["O", 0.0396, 0.054, 0.8008], ["O", 0.0461, 0.8513, 0.9071], ["O", 0.2849, 0.6581, 0.7489], ["Ga", 0.4405, 0.8087, 0.727], ["O", 0.3394, 0.1908, 0.9619], ["O", 0.8234, 0.1489, 0.9645], ["N", 0.4551, 0.7119, 0.8595], ["O", 0.0062, 0.4887, 0.6347], ["O", 0.1239, 0.6527, 0.8015], ["Ga", 0.2318, 0.782, 0.7705], ["Ga", 0.0828, 0.1942, 0.7056], ["Ga", 0.3434, 0.2121, 0.8846], ["O", 0.664, 0.8237, 0.6356], ["O", 0.9061, 0.3828, 0.8085], ["O", 0.1282, 0.526, 0.8584], ["Ga", 0.2922, 0.6095, 0.8851], ["O", 0.8805, 0.4464, 0.7542], ["Ga", 0.6312, 0.6936, 0.7597], ["O", 0.231, 0.954, 0.7938], ["O", 0.9253, 0.6323, 0.8521], ["O", 0.5898, 0.5217, 0.8508], ["O", 0.8088, 0.7487, 0.7446], ["Ga", 0.1712, 0.6602, 0.9473], ["O", 0.1589, 0.8231, 0.963], ["O", 0.6383, 0.3217, 0.6362], ["O", 0.658, 0.0154, 0.8559], ["O", 0.9972, 0.851, 0.683], ["O", 0.4961, 0.4983, 0.6345], ["N", 0.8181, 0.5103, 0.6886], ["In", 0.4158, 0.1274, 0.7676], ["In", 0.4938, 0.1664, 0.9383], ["Ga", 0.3231, 0.3615, 0.9376], ["O", 0.0894, 0.3497, 0.7767], ["Ga", 0.8253, 0.1631, 0.6708], ["O", 0.3112, 0.502, 0.8055], ["Ga", 0.1625, 0.9979, 0.6619], ["O", 0.7704, 0.171, 0.7401], ["N", 0.6048, 0.8532, 0.7509], ["Ga", 0.4658, 0.6754, 0.8194], ["In", 0.8488, 0.342, 0.9387], ["O", 0.3419, 0.6832, 0.9649], ["O", 0.1788, 0.3359, 0.9627], ["In", 0.9304, 0.6892, 0.7152], ["O", 0.3274, 0.4988, 0.6784], ["Ga", 0.199, 0.0694, 0.8219], ["Ga", 0.4635, 0.8914, 0.8473], ["In", 0.4655, 0.401, 0.815], ["Ga", 0.2188, 0.8718, 0.8928], ["O", 0.0592, 0.2531, 0.8408], ["Ga", 0.5095, 0.1462, 0.6583], ["O", 0.1438, 0.6507, 0.6775], ["O", 0.6521, 0.8349, 0.9651], ["In", 0.7304, 0.3267, 0.7171], ["O", 0.4925, 0.3645, 0.6825], ["N", 0.7267, 0.329, 0.8608], ["O", 0.4506, 0.804, 0.6875], ["O", 0.6675, 0.3324, 0.9642], ["Ga", 0.6346, 0.7837, 0.8799], ["O", 0.7972, 0.0903, 0.7931], ["Ga", 0.3307, 0.3388, 0.6569], ["In", 0.7957, 0.9842, 0.7287], ["O", 0.3594, 0.5389, 0.915]]}, "definitions": "The barrier for holes is the channel's valence edge less the insulator's, and that for electrons is the insulator's conduction edge less the channel's. By our own rule, the glass's valence edge passes over one filled level for every 20 anions, which in oxides usually puts it 0.2 to 0.7 eV under the highest, and with nitrogen can put it further. Its conduction edge passes over up to as many empty levels that are spread over fewer than ten atoms.", "run_times": ["r²SCAN and HSE06 on the channel's crystal (8 atoms): 8 s on 16 vCPUs (Intel Xeon).", "melt, quench and vibrations of the glass with PET-MAD, 6 runs (124 atoms): 2,770 to 3,298 s each on 4 vCPUs (AMD EPYC).", "r²SCAN relaxation of the glass in the DFT code, 6 runs (124 atoms): 160 to 546 s each on 16 vCPUs (AMD EPYC, Intel Xeon).", "levels of the glass in the DFT code, once with HSE06 and twice with dielectric-dependent PBE0, 6 runs (124 atoms): 528 to 2,396 s each on 16 vCPUs (AMD EPYC, Intel Xeon).", "melt and quench of the insulator on the channel with PET-MAD, 10 runs (301 atoms): 838 to 1,819 s each on 16 vCPUs (AMD EPYC, Intel Xeon).", "r²SCAN relaxation of the stack in the DFT code, 10 runs (397 atoms): 209 to 415 s each on 16 vCPUs (AMD EPYC, Intel Xeon)."]}